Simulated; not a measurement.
{"material": "amorphous SiO₂/largely crystalline HfO₂ with an oxide layer of 75% B and 25% Zr", "family": "dipole layers between amorphous silica and largely crystalline hafnia", "design": {"dopant": "B", "codopant": "Zr", "share": 25}, "added_cations_1e14_per_cm2": {"B": 5.44, "Zr": 1.81}, "method": "Learned potentials made this structure. NEP89 quenched the two films, and PET-MAD relaxed them, and then, with every mass set to 25 u, melted the middle of the stack at 5000 K, held it at 3200 K for 4.5 ps, cooled it to 1400 K in 9 ps and then to 100 K, and relaxed it. r²SCAN at 500 eV (PAW, Γ point, dipole correction) then relaxed it for up to 12 steps, towards 0.12 eV/Å. Atoms tagged 0 stayed where the potentials put them, and those tagged 2 moved as one body. The undoped stacks' and crystalline oxides' values were calculated beforehand in the DFT code, with the same PAW files. A threshold shift is the vacuum step of a blank, which is the same stack with a layer of HfO₂, less this stack's.", "check_against_measurements": "This method missed its check: for six elements, differences between mean shifts were 0.32 V off, where 0.25 was allowed and predicting no change gives 0.44. That supports a large change's direction, and not its size. The other quantities are unchecked. No measured shift was compared for B. No measured shift was compared for Zr.", "limits": "There is no silicon channel, gate metal or fixed charge, and the layer was put at the interface by hand. The potentials have no explicit long-range electrostatics. PET-MAD's energies favour large dipoles more than r²SCAN's do, so it probably exaggerates differences between layers. The slab's free faces can set its gap. The melt's height is fixed by an assumed volume for each oxide, which the added thickness mostly repeats.", "note": "This is one small glass. Its step scatters from glass to glass by 0.6 to 1.2 V, depending on the layer, so only the mean of many is a prediction. A state's shares are as the DFT code divides it among the atoms, and another division would give other shares.", "zero_of_the_shifts": "The blank only adds HfO₂ to HfO₂, which should shift nothing, yet its vacuum step lies 0.26 ± 0.05 V from that of the stack with no layer, for an unknown cause. So the zero of these shifts is unsure by about that much, and those from the blank were mostly more negative than the measured ones. This layer's mean shift is negative from the blank and positive from the stack with no layer, so the calculation doesn't show which way it moves a threshold.", "threshold_shift_of_all_cells_V": {"mean": -0.006, "standard_error": 0.083, "cells": 126, "mean_from_the_stack_with_no_layer": 0.252}, "r2SCAN": {"vacuum_step_hafnia_less_silica_eV": -2.304, "slab_gap_eV": 3.9, "highest_filled_state_shares": {"O": 0.95, "Si": 0.0, "Hf": 0.02, "B": 0.01, "Zr": 0.01}, "lowest_empty_state_shares": {"O": 0.4, "Si": 0.0, "Hf": 0.6, "B": 0.0, "Zr": 0.0}, "threshold_shift_V": 1.328, "largest_force_left_eV_per_angstrom": 0.093, "dopants": {"B": {"effective_coordination_number": 2.97, "oxygen_bond_angstrom": 1.366, "share_of_its_oxygens_on_Si": 0.5, "share_of_its_oxygens_on_Hf": 0.31}, "Zr": {"effective_coordination_number": 4.51, "oxygen_bond_angstrom": 2.035, "share_of_its_oxygens_on_Si": 0.22, "share_of_its_oxygens_on_Hf": 0.56}}, "Si_O_Si_bridges": 42, "oxygens_on_one_Si": 12, "O_O_bonds": 0}, "structure_from_the_learned_potentials": {"cell_angstrom": [10.5, 10.5, 29.0], "elements": "O O O O O O Si O Si Si Si O O O O O Si Si Si O O O O O O Si Si Si O O O Si O O O O Si O O O O Si O O O O Si Si O O Si Si O O Si O O O O O Si Si Si Si O O O Si O O O Si O O Hf O O Hf O Hf O O O Hf O Hf O O O O Hf O Hf Hf Hf Hf O O O O O O Hf O O O Hf O Hf O O O O Hf O O Hf Hf O O O Hf O O Hf O Hf O O O Hf Hf O O O Hf Hf O O O O Hf O O B B O B Zr B O O B Zr O O O O O O O O O O B", "tags": "101110011011010001010010011000100001011110010000100011110011111001010101211122122221221112212111211211222111121122221212211221122111221221112221111111111111111111111", "positions_angstrom": [[8.028, 2.779, 9.849], [5.072, 6.774, 6.588], [3.682, 7.85, 9.58], [9.51, 3.325, 14.265], [0.728, 7.858, 11.939], [7.881, 7.636, 6.251], [1.552, 8.604, 6.594], [5.872, 7.491, 10.972], [3.063, 6.309, 9.641], [4.148, 9.952, 6.426], [8.048, 9.578, 11.241], [3.63, 6.165, 11.207], [2.979, 3.093, 6.496], [3.465, 1.125, 13.057], [3.766, 5.393, 8.318], [9.77, 1.144, 8.683], [4.413, 2.364, 6.727], [7.833, 9.764, 16.311], [8.202, 1.289, 9.087], [5.144, 5.042, 14.43], [1.189, 4.68, 8.077], [5.832, 3.13, 6.419], [5.805, 10.026, 18.245], [2.469, 7.542, 7.458], [9.342, 5.638, 5.53], [0.51, 6.995, 13.313], [3.19, 10.496, 11.913], [9.357, 4.074, 5.977], [6.7, 7.83, 8.443], [0.802, 9.751, 7.457], [1.448, 6.39, 9.769], [0.252, 5.694, 8.938], [4.373, 0.968, 5.879], [9.897, 6.681, 7.938], [2.63, 5.498, 5.995], [8.228, 8.096, 10.565], [3.447, 0.871, 8.88], [10.317, 1.848, 15.962], [0.606, 9.672, 9.9], [9.485, 9.935, 11.894], [10.358, 5.55, 13.013], [7.42, 2.819, 6.699], [1.883, 1.278, 8.697], [3.238, 0.098, 17.722], [0.444, 3.66, 5.889], [4.423, 2.023, 8.315], [1.805, 4.212, 6.621], [0.62, 0.262, 8.696], [8.918, 9.671, 15.142], [3.784, 10.035, 8.019], [9.432, 7.019, 6.398], [6.34, 7.835, 6.865], [3.913, 9.004, 12.02], [7.366, 5.561, 9.904], [7.05, 7.168, 9.91], [1.828, 6.854, 14.232], [8.34, 2.939, 5.291], [7.462, 1.465, 7.632], [6.265, 7.983, 13.757], [3.646, 0.592, 10.471], [2.68, 1.901, 14.264], [8.354, 4.305, 10.382], [4.294, 7.71, 11.091], [3.541, 6.37, 7.043], [8.438, 3.956, 7.375], [7.67, 0.105, 10.015], [2.795, 9.296, 5.721], [9.072, 4.636, 13.411], [5.598, 9.187, 6.301], [9.818, 4.83, 9.908], [0.24, 7.899, 5.854], [0.456, 9.387, 11.482], [7.813, 3.108, 21.691], [1.176, 8.344, 20.034], [2.531, 6.742, 19.619], [4.736, 0.946, 16.195], [7.812, 10.109, 21.692], [3.974, 1.354, 22.188], [8.878, 3.223, 17.93], [1.309, 6.603, 23.283], [7.856, 1.356, 23.648], [10.341, 6.605, 21.889], [10.34, 3.105, 21.892], [7.599, 3.094, 19.517], [2.604, 4.854, 23.659], [1.309, 3.103, 23.284], [1.664, 7.417, 17.893], [6.558, 8.021, 19.4], [6.367, 1.338, 19.915], [7.856, 4.856, 23.646], [6.563, 3.103, 23.278], [3.74, 8.516, 19.973], [9.226, 4.854, 22.176], [2.433, 3.29, 19.625], [4.989, 4.733, 18.123], [7.414, 10.013, 19.587], [0.163, 1.354, 23.704], [9.013, 4.737, 20.073], [6.176, 6.104, 17.037], [5.417, 1.353, 23.709], [6.998, 0.622, 15.998], [6.176, 2.974, 17.983], [1.309, 10.103, 23.284], [0.162, 4.855, 23.706], [2.563, 6.607, 21.702], [3.691, 4.943, 16.243], [10.325, 4.715, 18.143], [6.519, 4.962, 19.516], [4.972, 1.393, 18.434], [10.339, 10.103, 21.893], [0.816, 2.709, 18.617], [3.469, 1.315, 20.022], [5.087, 10.104, 21.896], [6.563, 6.602, 23.277], [2.604, 1.357, 23.661], [5.416, 8.352, 23.709], [5.303, 8.04, 17.635], [9.226, 1.354, 22.176], [5.587, 10.205, 14.3], [2.561, 3.108, 21.701], [7.814, 6.607, 21.691], [7.844, 6.515, 19.604], [4.062, 6.543, 18.348], [2.604, 8.356, 23.658], [3.976, 8.353, 22.187], [9.327, 6.564, 18.207], [10.399, 8.409, 18.366], [5.416, 4.853, 23.709], [7.855, 8.355, 23.646], [0.879, 5.185, 16.612], [2.387, 9.969, 19.601], [9.981, 1.44, 17.875], [0.162, 8.352, 23.706], [5.087, 3.103, 21.896], [8.346, 4.218, 12.008], [6.563, 10.102, 23.278], [9.227, 8.353, 22.176], [8.047, 5.488, 14.349], [8.896, 1.297, 19.82], [8.968, 8.473, 20.003], [5.088, 6.603, 21.895], [3.974, 4.853, 22.188], [2.561, 10.11, 21.702], [3.79, 4.807, 20.062], [9.848, 8.648, 15.197], [4.144, 4.366, 15.053], [9.9, 7.883, 14.09], [6.281, 9.295, 13.468], [6.469, 6.436, 14.99], [3.393, 0.524, 16.434], [6.963, 8.398, 16.372], [8.601, 10.039, 17.772], [10.494, 2.511, 14.77], [2.37, 6.593, 16.121], [2.484, 0.816, 15.509], [0.653, 10.368, 18.555], [1.308, 5.065, 19.503], [3.617, 3.177, 14.613], [0.058, 8.436, 16.316], [1.603, 10.3, 12.146], [1.156, 2.384, 14.013], [3.686, 3.062, 18.119], [4.009, 7.922, 16.149], [6.912, 9.809, 12.368], [5.776, 0.418, 15.414]]}, "structure_after_r2SCAN": {"cell_angstrom": [10.5, 10.5, 29.0], "elements": "O O O O O O Si O Si Si Si O O O O O Si Si Si O O O O O O Si Si Si O O O Si O O O O Si O O O O Si O O O O Si Si O O Si Si O O Si O O O O O Si Si Si Si O O O Si O O O Si O O Hf O O Hf O Hf O O O Hf O Hf O O O O Hf O Hf Hf Hf Hf O O O O O O Hf O O O Hf O Hf O O O O Hf O O Hf Hf O O O Hf O O Hf O Hf O O O Hf Hf O O O Hf Hf O O O O Hf O O B B O B Zr B O O B Zr O O O O O O O O O O B", "tags": "101110011011010001010010011000100001011110010000100011110011111001010101211122122221221112212111211211222111121122221212211221122111221221112221111111111111111111111", "positions_angstrom": [[8.022, 2.762, 9.851], [5.072, 6.774, 6.588], [3.704, 7.834, 9.57], [9.771, 3.203, 14.072], [0.882, 7.837, 11.857], [7.881, 7.636, 6.251], [1.552, 8.604, 6.594], [5.917, 7.446, 10.952], [3.069, 6.297, 9.635], [4.148, 9.952, 6.426], [8.152, 9.523, 11.185], [3.654, 6.141, 11.191], [2.979, 3.093, 6.496], [3.693, 1.063, 12.998], [3.766, 5.393, 8.318], [9.77, 1.144, 8.683], [4.413, 2.364, 6.727], [8.226, 9.748, 16.113], [8.202, 1.289, 9.087], [5.57, 4.931, 14.296], [1.189, 4.68, 8.077], [5.832, 3.13, 6.419], [6.246, 10.032, 18.064], [2.469, 7.542, 7.458], [9.342, 5.638, 5.53], [0.76, 6.879, 13.168], [3.294, 10.446, 11.893], [9.357, 4.074, 5.977], [6.7, 7.83, 8.443], [0.802, 9.751, 7.457], [1.457, 6.38, 9.763], [0.252, 5.694, 8.938], [4.373, 0.968, 5.879], [9.897, 6.681, 7.938], [2.63, 5.498, 5.995], [8.295, 8.038, 10.518], [3.447, 0.871, 8.88], [10.624, 1.78, 15.793], [0.674, 9.686, 9.902], [9.573, 9.851, 11.887], [10.64, 5.426, 12.828], [7.42, 2.819, 6.699], [1.883, 1.278, 8.697], [3.667, 0.06, 17.59], [0.444, 3.66, 5.889], [4.423, 2.023, 8.315], [1.805, 4.212, 6.621], [0.62, 0.262, 8.696], [9.364, 9.613, 15.005], [3.784, 10.035, 8.019], [9.432, 7.019, 6.398], [6.34, 7.835, 6.865], [3.999, 8.954, 12.013], [7.379, 5.528, 9.874], [7.084, 7.136, 9.881], [2.136, 6.776, 14.014], [8.34, 2.939, 5.291], [7.462, 1.465, 7.632], [6.497, 7.889, 13.639], [3.689, 0.552, 10.448], [2.98, 1.916, 14.178], [8.373, 4.286, 10.354], [4.342, 7.668, 11.064], [3.541, 6.37, 7.043], [8.438, 3.956, 7.375], [7.741, 0.058, 9.986], [2.795, 9.296, 5.721], [9.34, 4.552, 13.287], [5.598, 9.187, 6.301], [9.832, 4.802, 9.883], [0.24, 7.899, 5.854], [0.565, 9.372, 11.472], [8.238, 3.09, 21.512], [1.602, 8.308, 19.865], [2.962, 6.708, 19.447], [5.115, 0.979, 16.063], [8.238, 10.092, 21.513], [4.399, 1.337, 22.009], [9.299, 3.198, 17.771], [1.734, 6.586, 23.104], [8.282, 1.339, 23.47], [10.766, 6.588, 21.711], [10.765, 3.088, 21.713], [8.026, 3.082, 19.346], [3.029, 4.836, 23.481], [1.734, 3.086, 23.105], [2.105, 7.375, 17.736], [6.986, 8.018, 19.227], [6.803, 1.323, 19.756], [8.281, 4.838, 23.468], [6.989, 3.085, 23.099], [4.164, 8.514, 19.801], [9.652, 4.837, 21.997], [2.857, 3.253, 19.439], [5.406, 4.724, 17.973], [7.843, 9.993, 19.406], [0.588, 1.336, 23.525], [9.443, 4.73, 19.9], [6.588, 6.099, 16.903], [5.842, 1.335, 23.53], [7.367, 0.567, 15.724], [6.6, 2.962, 17.831], [1.735, 10.085, 23.105], [0.587, 4.837, 23.527], [2.988, 6.59, 21.523], [4.065, 4.979, 16.078], [10.745, 4.688, 17.98], [6.951, 4.945, 19.353], [5.404, 1.383, 18.287], [10.764, 10.086, 21.714], [1.244, 2.682, 18.422], [3.898, 1.302, 19.856], [5.512, 10.086, 21.718], [6.988, 6.585, 23.098], [3.029, 1.34, 23.482], [5.841, 8.335, 23.53], [5.695, 8.046, 17.478], [9.652, 1.337, 21.997], [5.761, 10.072, 14.257], [2.987, 3.091, 21.522], [8.239, 6.59, 21.512], [8.26, 6.504, 19.419], [4.549, 6.538, 18.266], [3.029, 8.338, 23.479], [4.401, 8.336, 22.008], [9.75, 6.545, 18.036], [10.845, 8.366, 18.192], [5.841, 4.836, 23.53], [8.281, 8.338, 23.467], [1.257, 5.17, 16.432], [2.8, 9.943, 19.436], [10.395, 1.404, 17.714], [0.587, 8.335, 23.527], [5.512, 3.086, 21.718], [8.446, 4.205, 11.976], [6.989, 10.085, 23.099], [9.652, 8.336, 21.997], [8.437, 5.431, 14.31], [9.334, 1.279, 19.655], [9.399, 8.456, 19.824], [5.513, 6.585, 21.716], [4.399, 4.836, 22.009], [2.987, 10.092, 21.523], [4.216, 4.76, 19.892], [10.239, 8.546, 15.072], [4.512, 4.344, 14.911], [10.151, 7.668, 14.053], [6.441, 9.205, 13.388], [6.837, 6.374, 14.862], [3.779, 0.55, 16.323], [7.355, 8.385, 16.205], [8.986, 10.047, 17.577], [10.784, 2.455, 14.608], [2.702, 6.593, 15.902], [2.824, 0.875, 15.464], [1.067, 10.332, 18.382], [1.746, 5.033, 19.314], [3.934, 3.178, 14.488], [0.548, 8.383, 16.138], [1.705, 10.278, 12.172], [1.472, 2.403, 13.898], [4.104, 3.047, 17.935], [4.365, 7.881, 16.035], [7.01, 9.775, 12.294], [6.095, 0.374, 15.267]]}, "run_times": ["melt and quench of 2 cells with the learned potential PET-MAD, 64 runs (165 atoms): 2,003 to 8,393 s each on 4 vCPUs (AMD EPYC, Intel Xeon).", "r²SCAN relaxation, 128 runs (165 atoms): 113 to 844 s each on 16 vCPUs (AMD EPYC, Intel Xeon).", "HSE06 single point, 4 runs (165 atoms): 447 to 680 s each on 16 vCPUs (AMD EPYC, Intel Xeon)."]}